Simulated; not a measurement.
{"formula": "EuAu2Ge2", "space_group": "I4/mmm", "property": "phonon-limited electrical resistivity", "method": {"name": "Harmonic phonons and their coupling to each spin's electrons by linear response in PBEsol, without spin–orbit coupling, and then the Boltzmann equation with the spins held in the ground state's order, whose result our own script scales to the converged plasma energies", "program": "dft", "known_error": "It leaves out magnons and disorder of the spins, and in our tests it gave 0.24 to 0.79 times the measured resistivities of seven magnets that are ordered at 300 K, and Fe's current a polarisation of 21%, against 77% measured in a film (arXiv:2412.20531), but no crystal in those tests has f electrons among its bands."}, "notes": ["The mesh of phonons stands for a supercell 11 Å wide.", "The resistivity that is given without an axis is the inverse of the conductivity's mean over directions, any mean free path is a mean too, and each plasma energy a root mean square.", "Magnons and disorder of the spins are left out. They add to the resistivity and mix the two spins' currents, the more so the nearer the ordering temperature is, which isn't calculated here. PBEsol treats the f electrons of Eu as ordinary band electrons, which is wrong where they are nearly localised. Spin–orbit coupling, which mixes the spins, is left out too, and may matter with Au.", "A magnet's phonons are interpolated plainly, with no correction from the mesh for the Fermi surface, which can put λ a fifth or more off.", "These numbers are for spins that are held in order, which can itself make directions differ. If the real crystal orders only below 300 K, or not at all, then at 300 K its current isn't polarised, and any disordered moments may scatter more than the phonons do.", "It's in PBEsol since we don't run r²SCAN's linear response on magnets.", "The remaining notes are on the crystal's structure and ground state.", "r²SCAN puts Eu's filled 4f levels too high, which narrows the gap of a compound of divalent Eu or closes it, and its volume can be 5% too small.", "r²SCAN can choose the wrong magnetic order in a metal."], "caution": "Some of these results are doubtful; see the notes after them.", "structure": {"cell": {"a": 4.477, "c": 10.39}, "sites": [["Eu", "2a", 0, 0, 0], ["Au", "4d", 0, 0.5, 0.25], ["Ge", "4e", 0, 0, 0.3817]], "relaxed_in": "r²SCAN", "starting_structure": "a calculated one from the Materials Project"}, "values": {"resistivity_300K_microohm_cm": 25, "principal_resistivity_300K_microohm_cm": [18, 29, 36], "current_weighted_mean_free_path_300K_nm": 6.3, "size_of_the_currents_spin_polarisation_percent": 0, "carriers_by_spin": {"each": {"plasma_energy_eV": 3.1, "states_at_fermi_level_per_eV_per_atom": 0.25, "electron_phonon_coupling_lambda": 0.41, "transport_electron_phonon_coupling": 0.44}}}, "ground_state": {"method": "r²SCAN", "program": "dft", "energy_above_hull_meV_per_atom": 0, "magnetic_order": "antiferromagnetic"}, "notes_on_the_results": {"notes": ["The values aren't for the structure given, but for the one to which it relaxes again in PBEsol, where its volume is 2.9% smaller. The moments within its atoms' spheres are 1% below the ground state's.", "The two spins conduct alike along every direction, so the current isn't polarised.", "Any mean free path isn't scaled to the converged plasma energies, and its convergence wasn't checked. With an eighth of the points on the mesh for the Fermi surface, the resistivity differs by up to 3%. For any spin that carries much of the current, the full mesh's density of states is within 3% of the converged one. The phonons' own mesh wasn't refined. The phonons were calculated directly at none of the wavevectors that would double the magnetic cell, so an instability there could be missed.", "The remaining notes are on the crystal's structure and ground state.", "Spin–orbit coupling takes the ground state's density of states at the Fermi level from 0.44 to 0.55 per eV per atom."]}, "run_times": {"this_property": ["PBEsol single point (10 atoms, 50 k-points, spin-polarised): 10 s on 4 vCPUs (AMD EPYC).", "PBEsol single point (10 atoms, 480 k-points, spin-polarised): 23 s on 16 vCPUs (AMD EPYC).", "PBEsol relaxation (10 atoms, 240 k-points, spin-polarised, 7 steps): 19 s on 16 vCPUs (AMD EPYC).", "PBEsol DFPT electron–phonon coupling with its ground state and Boltzmann resistivity (10 atoms, 243 k-points, 9-point q-mesh, 4,608-point fine k- and q-mesh, spin-polarised): 4.7 h on 60 vCPUs (Intel Xeon).", "Together these used 281 vCPU-hours."]}}